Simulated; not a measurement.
{"formula": "Hf6RhTe2", "space_group": "P-62m", "property": "plasma frequency and Fermi velocity", "method": {"name": "r²SCAN", "program": "The DFT code and BoltzTraP2 26.3.1", "known_error": "In our tests on 28 metals, its plasma frequencies missed the measured ones by 13% in the median and were mostly too high, most of all in the magnets Fe and FeSn, at 1.7 and 2.6 times the measured."}, "notes": ["BoltzTraP2 interpolated the bands from 120 irreducible k-points. The sums over the Fermi surface are at 300 K, without spin–orbit coupling. The plasma frequency is Drude's, unscreened. All electrons are taken to have one mean free path λ, which isn't calculated. Correlations that make electrons heavier are left out."], "caution": "Some of these results are doubtful; see the notes after them.", "values": {"plasma_frequency_eV": 3.48, "rms_fermi_velocity_1e5_m_per_s": 4.45, "resistivity_times_mean_free_path_1e-16_ohm_m2": 18.3, "lowest_plasma_frequency_eV": 1.61, "highest_plasma_frequency_eV": 5.59, "resistivity_times_mean_free_path_along_best_axis_1e-16_ohm_m2": 7.17, "resistivity_times_mean_free_path_along_worst_axis_1e-16_ohm_m2": 80.1}, "structure": {"cell": {"a": 7.757, "c": 3.609}, "sites": [["Hf", "3f", 0.4041, 0, 0], ["Hf", "3g", 0.7528, 0, 0.5], ["Rh", "1a", 0, 0, 0], ["Te", "2d", "1/3", "2/3", 0.5]], "relaxed_in": "r²SCAN", "starting_structure": "a calculated one from the Alexandria database"}, "ground_state": {"method": "r²SCAN", "program": "dft", "energy_above_hull_meV_per_atom": 24, "magnetic_order": "none"}, "notes_on_the_results": {"notes": ["The plasma frequency is 1.61 eV in the ab plane and 5.59 along c, with a root mean square of 3.48. On their own k-mesh, these sums have 0.49 states per eV and atom at the Fermi level.", "The resistivity times λ is 80.1 × 10⁻¹⁶ Ω m² in the ab plane and 7.17 along c, with a harmonic mean of 18.3.", "Its free electrons move almost only along one direction. Such a metal often opens a gap by a Peierls distortion, which needs a larger cell or less symmetry than the relaxation allows."]}, "run_times": {"this_property": ["r²SCAN single point with band energies (9 atoms, 275 k-points, bands at 49 k-points): 33 s on 4 vCPUs (Intel Xeon).", "r²SCAN single point with band energies, 2 runs (9 atoms, 275 k-points): 12 s (bands at 120 k-points) and 24 s (bands at 320 k-points) on 16 vCPUs (AMD EPYC).", "BoltzTraP2, band interpolation and Boltzmann transport, 2 runs (9 atoms, 9 bands): 3 s (49 irreducible k-points) and 3 s (120 irreducible k-points) on 4 vCPUs (AMD EPYC).", "Together these used 12 vCPU-minutes."]}}